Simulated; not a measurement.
{"formula": "Mg2SiO4", "space_group": "Imma", "property": "Seebeck coefficient against doping and temperature", "of": {"carriers": "holes"}, "method": {"name": "Boltzmann equation at a constant relaxation time, on HSE06's bands with spin–orbit coupling, as our own script fitted them to its levels and r²SCAN's", "program": "The DFT code and BoltzTraP2 26.3.1"}, "notes": ["BoltzTraP2 interpolated the bands from 117 k-points that symmetry leaves distinct, and misses further points near the edges by about 1 meV.", "Each mass is that of one parabolic band with as many holes and the same conductivity or Seebeck coefficient.", "While one sign of carrier conducts, the coefficient depends on how the relaxation time changes with energy, and not on its length. The second set of values has scattering in proportion to the density of states, which in doped crystals missed measurements by more, nearly always falling short, and sometimes had the wrong sign.", "The highest power factor is sought among the dopings of 10¹⁷ to 10²¹ per cm³ that give the coefficient the carriers' own sign, and leave the Fermi level within 0.5 eV of the gap.", "Doping only moves the Fermi level in the static crystal's bands, which is crude at 10²¹ per cm³. Phonon drag and polarons are left out, and whether the crystal can be so doped or so heated isn't calculated.", "The remaining notes are on the crystal's structure and ground state.", "The measured crystal that matches it was made under high pressure, and may be only metastable at normal pressure.", "A real form can lie above another if it is made at high pressure or temperature. DFT can also misrank two forms, as r²SCAN puts rutile above anatase, and hcp Co above bcc.", "The gap in r²SCAN is typically 20 to 30% too narrow, by our tests."], "caution": "Some of these results are doubtful; see the notes after them.", "structure": {"cell": {"a": 5.7, "b": 11.439, "c": 8.248}, "sites": [["Mg", "4a", 0, 0, 0], ["Mg", "4e", 0, 0.25, 0.0289], ["Mg", "8g", 0.25, 0.6275, 0.25], ["Si", "8h", 0, 0.1198, 0.3831], ["O", "4e", 0, 0.25, 0.2828], ["O", "4e", 0, 0.25, 0.7826], ["O", "8h", 0, 0.0098, 0.2553], ["O", "16j", 0.239, 0.1227, 0.4926]], "relaxed_in": "r²SCAN", "starting_structure": "a measured one from the Crystallography Open Database"}, "values": {"net_doping_per_cm3": [1e+18, 1e+19, 1e+20, 1e+21], "seebeck_coefficient_microvolt_per_K": {"300 K": [707, 509, 308, 93], "600 K": [738, 540, 340, 135], "900 K": [768, 569, 371, 171]}, "seebeck_coefficient_with_scattering_by_density_of_states_microvolt_per_K": {"300 K": [736, 538, 337, 111], "600 K": [739, 541, 340, 124], "900 K": [753, 554, 355, 147]}, "seebeck_coefficient_by_axis_microvolt_per_K": {"a": {"300 K": [707, 508, 308, 92], "600 K": [734, 536, 336, 129], "900 K": [760, 561, 362, 160]}, "b": {"300 K": [729, 532, 339, 250], "600 K": [945, 748, 550, 346], "900 K": [981, 783, 584, 378]}, "c": {"300 K": [849, 652, 467, 388], "600 K": [948, 750, 549, 325], "900 K": [899, 701, 501, 287]}}, "conductivity_over_relaxation_time_1e18_per_ohm_m_s": {"300 K": [0.012, 0.12, 1.2, 11], "600 K": [0.0096, 0.096, 0.95, 8.4], "900 K": [0.007, 0.07, 0.69, 6.0]}, "conductivity_over_relaxation_time_by_axis_1e18_per_ohm_m_s": {"a": {"300 K": [0.035, 0.35, 3.5, 33], "600 K": [0.028, 0.28, 2.8, 24], "900 K": [0.02, 0.2, 2.0, 17]}, "b": {"300 K": [8.2e-05, 0.00082, 0.0079, 0.076], "600 K": [0.0002, 0.002, 0.021, 0.28], "900 K": [0.00041, 0.0041, 0.041, 0.48]}, "c": {"300 K": [6.9e-05, 0.00069, 0.0069, 0.1], "600 K": [0.00036, 0.0036, 0.037, 0.52], "900 K": [0.00058, 0.0058, 0.059, 0.67]}}, "fermi_level_below_the_valence_band_top_eV": {"300 K": [-0.17, -0.11, -0.05, 0.04], "600 K": [-0.37, -0.25, -0.13, 0.01], "900 K": [-0.59, -0.41, -0.23, -0.04]}, "conductivity_mass_in_electron_masses": {"300 K": [2.4, 2.4, 2.4, 2.5], "600 K": [2.9, 2.9, 3.0, 3.4], "900 K": [4.0, 4.0, 4.1, 4.7]}, "seebeck_mass_in_electron_masses": {"300 K": [5.2, 5.2, 5.1, 3.3], "600 K": [3.3, 3.3, 3.3, 2.6], "900 K": [2.8, 2.8, 2.8, 2.5]}, "highest_power_factor_over_relaxation_time_1e10_W_per_m_K2_s": {"300 K": 16, "600 K": 18, "900 K": 18}, "doping_at_that_power_factor_per_cm3": {"300 K": 4e+20, "600 K": 5e+20, "900 K": 8e+20}, "seebeck_coefficient_at_that_power_factor_microvolt_per_K": {"300 K": 191, "600 K": 195, "900 K": 194}, "gap_of_these_bands_eV": 6.63}, "ground_state": {"method": "r²SCAN", "program": "dft", "energy_above_hull_meV_per_atom": 38, "magnetic_order": "none"}, "notes_on_the_results": {"notes": ["The bands are r²SCAN's, corrected by a fit to HSE06's own levels at 36 k-points. Near the edges the fit misses a point that is left out of it by about 2 meV, on average.", "The bands have a gap of 6.63 eV, against a gap of 5.59 eV in r²SCAN with spin–orbit coupling.", "Within 0.3 eV of their top, the valence bands have maxima at the zone-boundary point k = (0, 1, 0) (one valley), at Γ (one valley, 0.14 eV lower) and at the zone-boundary point k = (0.5, 0.5, 0.5) (2 valleys, 0.23 eV lower). Here k is in the reciprocal axes of the conventional cell. Valleys with a barrier of under 15 meV between them count as one.", "The values without an axis are for grains of all orientations side by side. It can conduct under 5% as well along b and along c as it does at best, so the coefficient there is of little use.", "The remaining notes are on the crystal's structure and ground state.", "The crystal lies 38 meV per atom above another structure of this formula, a measured one (COD 9014297) in space group Pnma."], "on_the_method": {"known_error": "In our only tests with gaps over 1 eV in r²SCAN, on three oxides and TiCoSb, whose gaps reach 2.2 eV, it fell short of all 14 measured coefficients, typically by a third."}}, "run_times": {"this_property": ["r²SCAN+SOC single point with band energies, 5 runs (28 atoms, 32 k-points): from 12 s (bands at 6 k-points) to 30 s (bands at 47 k-points) on 16 vCPUs (AMD EPYC), summing to 1.8 min.", "Gaussian-process model of a hybrid's correction to the bands, 3 runs: 1 to 2 s each on 4 vCPUs, summing to 4 s.", "HSE06+SOC single point with band energies, 4 runs (28 atoms, 16 k-points, light settings): from 76 s (bands at 6 k-points) to 1.7 min (bands at 9 k-points) on 32 vCPUs (AMD EPYC), summing to 6.0 min.", "BoltzTraP2, band interpolation and Boltzmann transport (28 atoms, 14 bands, 117 irreducible k-points): 5 s on 4 vCPUs (Intel Xeon).", "BoltzTraP2, band interpolation and search for valleys (28 atoms, 14 bands, 117 irreducible k-points): 2 s on 4 vCPUs (Intel Xeon).", "Together these used 3.7 vCPU-hours."]}}